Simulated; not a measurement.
{"formula": "Y2Fe17N3", "space_group": "P6_3/mmc", "property": "relaxed structure and formation energy", "method": {"name": "r²SCAN", "program": "dft", "known_error": "On magnetic metals in our tests, it missed measured formation enthalpies by 0.08 eV per atom and volumes by 2% on average. Its competing phases and elements may have used any of our builds. Put on one zero, their energies agreed within 0.13 meV per atom in nine of ten, but about one magnetic run in fifty ended in another state."}, "notes": ["A learned potential took the relaxation's first steps, and DFT finished it. No distortion of lower symmetry was looked for, except any that an order of spins or orbitals brings, so the crystal may be unstable against one.", "The hull is built from a list of measured and predicted phases of these elements, in the same method. Most of those were relaxed by a learned potential and then loosely by DFT, which in a few left the potential's cell as it was.", "In our tests the cohesive energies of 22 transition metals missed by 0.4 eV per atom on average, and a compound carries its elements' errors in proportion.", "The states at the Fermi level are averaged over about 0.1 eV.", "A label such as Y1 counts that element's sites, in the structure's order.", "r²SCAN can give a metal moments that are too large, or that the real one lacks, and can choose the wrong order.", "r²SCAN puts the magnetic metals Cr, Fe and Co too low in energy beside many of their compounds, so this crystal's energy above the hull may be too high."], "values": {"formation_energy_eV_per_atom": -0.267, "energy_above_hull_meV_per_atom": 114, "cohesive_energy_eV_per_atom": 4.9, "band_gap_eV": 0.0, "states_at_fermi_level_per_eV_per_atom": 0.41, "unenhanced_sommerfeld_coefficient_mJ_per_K2_per_mol_of_atoms": 0.97, "density_g_per_cm3": 7.09, "volume_Å3_per_atom": 12.44, "magnetic_order": "ferromagnetic", "kind_of_order_is_decided_in_this_method": true, "net_moment_μB_per_formula_unit": 43.91, "dimensions_of_bonding": 3, "is_polar": false, "nearest_neighbours_Å": {"Fe–N": 1.88, "Fe–Fe": 2.39, "Y–N": 2.45}, "neighbours": {"Y1": "3 N at 2.45 Å and 12 Fe (6 at 3.11 and 6 at 3.20 Å)", "Y2": "3 N at 2.55 Å and 20 Fe at 3.01 to 3.27 Å", "Fe1": "13 Fe at 2.39 to 2.73 Å and 1 Y at 3.01 Å", "Fe2": "10 Fe (4 at 2.48, 4 at 2.49 and 2 at 2.66 Å) and 2 Y at 3.27 Å", "Fe3": "1 N at 1.88 Å, 10 Fe at 2.41 to 2.73 Å and 2 Y at 3.11 and 3.15 Å", "Fe4": "1 N at 1.93 Å, 9 Fe at 2.49 to 2.70 Å and 2 Y at 3.13 and 3.20 Å", "N": "4 Fe (2 at 1.88 and 2 at 1.93 Å) and 2 Y at 2.45 and 2.55 Å [NFe₄Y₂ octahedron]"}, "lowest_mixture_of_other_formulas": [{"formula": "Fe8N", "space_group": "I4/mmm", "share_of_atoms": 0.409, "formation_energy_eV_per_atom": -0.06, "structure_is_from": "the Materials Project"}, {"formula": "Fe", "share_of_atoms": 0.409}, {"formula": "YN", "space_group": "Fm-3m", "share_of_atoms": 0.182, "formation_energy_eV_per_atom": -1.959, "structure_is_from": "the Materials Project"}], "energy_above_that_mixture_meV_per_atom": 114}, "structure": {"cell": {"a": 8.673, "c": 8.404}, "sites": [["Y", "2b", 0, 0, 0.25], ["Y", "2c", "1/3", "2/3", 0.25], ["Fe", "4f", "1/3", "2/3", 0.6076], ["Fe", "6g", 0.5, 0, 0], ["Fe", "12j", 0.3818, 0.0522, 0.25], ["Fe", "12k", 0.1697, 0.3394, 0.0203], ["N", "6h", 0.1634, 0.3268, 0.25]], "relaxed_in": "r²SCAN", "before_relaxation": {"source": "a calculated one from the Materials Cloud three-dimensional crystals database, as copied in the data set Massive Atomic Diversity", "space_group": "P6_3/mmc", "cell": {"a": 8.477, "c": 8.219}, "sites": [["Y", "2b", 0, 0, 0.25], ["Y", "2c", "1/3", "2/3", 0.25], ["Fe", "4f", "1/3", "2/3", 0.608], ["Fe", "6g", 0.5, 0, 0], ["Fe", "12j", 0.3809, 0.0539, 0.25], ["Fe", "12k", 0.1689, 0.3378, 0.0202], ["N", "6h", 0.1646, 0.3292, 0.25]]}}, "notes_on_the_results": {"notes": ["Through its 3 N, each Y shares corners with 3 Y (Y–N–Y 180°). That count leaves out Fe.", "The formation energy is relative to hcp Y (ferromagnetic in r²SCAN, unlike the real metal; the moments lower that metal by about 40 meV per Y atom), ferromagnetic bcc Fe and N₂ molecules.", "No other structure of this formula was found to lie lower."]}, "run_times": {"relaxation_and_ground_state": ["The learned potential PET-OMat, first guess at the structure, which DFT may not use (44 atoms): 10 s on 4 vCPUs (AMD EPYC).", "r²SCAN single point (44 atoms, 3×3×3 k-mesh, spin-polarised): 35 s on 4 vCPUs (AMD EPYC).", "r²SCAN single point, 18 runs: from 7 s (44 atoms, 80 k-points, light settings) to 3.5 min (44 atoms, 6×6×6 k-mesh, spin-polarised) on 16 vCPUs, summing to 18 min.", "r²SCAN relaxation, 2 runs (44 atoms, 5×5×5 k-mesh, spin-polarised): 82 s (6 steps) and 2.6 min (7 steps) on 16 vCPUs (AMD EPYC).", "r²SCAN single point, 3 runs (44 atoms, spin-polarised): from 67 s (80 k-points, light settings) to 3.7 min (6×6×6 k-mesh) on 16 vCPUs (AMD EPYC), summing to 6.0 min.", "r²SCAN relaxation (44 atoms, 5×5×5 k-mesh, spin-polarised, 6 steps): 6.5 min on 16 vCPUs (AMD EPYC).", "r²SCAN single point with band energies (44 atoms, 6×6×6 k-mesh, bands at 58 k-points, spin-polarised): 84 s on 16 vCPUs (AMD EPYC).", "Together these used 9.7 vCPU-hours."]}}